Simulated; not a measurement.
{"material": "amorphous SiO₂/largely crystalline HfO₂ with an oxide layer of 50% Sc and 50% Te", "family": "dipole layers between amorphous silica and largely crystalline hafnia", "design": {"dopant": "Sc", "codopant": "Te", "share": 50}, "added_cations_1e14_per_cm2": {"Sc": 3.63, "Te": 3.63}, "method": "Learned potentials made this structure. NEP89 quenched the two films, and PET-MAD relaxed them, and then, with every mass set to 25 u, melted the middle of the stack at 5000 K, held it at 3200 K for 4.5 ps, cooled it to 1400 K in 9 ps and then to 100 K, and relaxed it. r²SCAN at 500 eV (PAW, Γ point, dipole correction) then relaxed it for up to 12 steps, towards 0.12 eV/Å. Atoms tagged 0 stayed where the potentials put them, and those tagged 2 moved as one body. The undoped stacks' and crystalline oxides' values were calculated beforehand in the DFT code, with the same PAW files. A threshold shift is the vacuum step of a blank, which is the same stack with a layer of HfO₂, less this stack's.", "check_against_measurements": "This method missed its check: for six elements, differences between mean shifts were 0.32 V off, where 0.25 was allowed and predicting no change gives 0.44. That supports a large change's direction, and not its size. The other quantities are unchecked. Measured with Sc alone, in other stacks: −0.05 V for a whole film of its oxide, with fixed charge taken out (Adachi et al., ECS Transactions 11(4), 157, 2007). No measured shift was compared for Te.", "limits": "There is no silicon channel, gate metal or fixed charge, and the layer was put at the interface by hand. The potentials have no explicit long-range electrostatics. PET-MAD's energies favour large dipoles more than r²SCAN's do, so it probably exaggerates differences between layers. The slab's free faces can set its gap. The melt's height is fixed by an assumed volume for each oxide, which the added thickness mostly repeats.", "note": "This is one small glass. Its step scatters from glass to glass by 0.6 to 1.2 V, depending on the layer, so only the mean of many is a prediction. A state's shares are as the DFT code divides it among the atoms, and another division would give other shares.", "zero_of_the_shifts": "The blank only adds HfO₂ to HfO₂, which should shift nothing, yet its vacuum step lies 0.26 ± 0.05 V from that of the stack with no layer, for an unknown cause. So the zero of these shifts is unsure by about that much, and those from the blank were mostly more negative than the measured ones.", "threshold_shift_of_all_cells_V": {"mean": -0.511, "standard_error": 0.065, "cells": 126, "mean_from_the_stack_with_no_layer": -0.248}, "r2SCAN": {"vacuum_step_hafnia_less_silica_eV": -0.974, "slab_gap_eV": 3.728, "highest_filled_state_shares": {"O": 0.94, "Si": 0.0, "Hf": 0.04, "Te": 0.01, "Sc": 0.0}, "lowest_empty_state_shares": {"O": 0.42, "Si": 0.02, "Hf": 0.02, "Te": 0.45, "Sc": 0.1}, "threshold_shift_V": 0.024, "largest_force_left_eV_per_angstrom": 0.098, "dopants": {"Sc": {"effective_coordination_number": 5.81, "oxygen_bond_angstrom": 2.129, "share_of_its_oxygens_on_Si": 0.05, "share_of_its_oxygens_on_Hf": 0.76}, "Te": {"effective_coordination_number": 3.12, "oxygen_bond_angstrom": 1.898, "share_of_its_oxygens_on_Si": 0.15, "share_of_its_oxygens_on_Hf": 0.54}}, "Si_O_Si_bridges": 45, "oxygens_on_one_Si": 6, "O_O_bonds": 0}, "structure_from_the_learned_potentials": {"cell_angstrom": [10.5, 10.5, 29.0], "elements": "O O O O Si O O Si O O O Si O O Si O O Si O O O O O O O O O O Si O Si O Si O O Si O Si O O O O Si O Si O O Si O O Si Si Si O O Si O O O O O Si Si O Si Si O Si Si Si O O O O O O O O O O Hf Hf Hf Hf Hf O Hf O O Hf Hf O O O O O O O O Hf O O O Hf Hf O Hf O O Hf Hf O Hf O O Hf O O O O O O Hf O O Hf Hf Hf O O Hf Hf Hf O Hf O O O O O O O O O Te O Te Te O O O O O O Sc O O O Te O Sc O Sc O O Sc", "tags": "0100001010110000100011001011011001110111011010101010100011111110001101102121212122212111221212222211221212211112222121111221121121112222111112211111111111111111111111", "positions_angstrom": [[1.927, 1.31, 7.451], [4.811, 8.442, 14.222], [3.949, 4.829, 5.68], [0.362, 1.265, 5.33], [1.901, 1.433, 5.818], [4.692, 8.739, 5.196], [5.484, 6.358, 12.454], [2.369, 4.428, 5.81], [10.339, 1.581, 11.938], [0.579, 6.617, 7.254], [7.751, 0.247, 18.315], [4.864, 5.302, 11.37], [9.398, 4.539, 7.031], [5.057, 4.369, 7.88], [8.849, 8.543, 5.875], [2.846, 0.21, 5.304], [0.912, 9.523, 11.758], [0.757, 1.27, 8.567], [10.086, 7.746, 5.154], [2.122, 8.178, 5.675], [8.894, 9.878, 12.05], [10.163, 6.456, 11.617], [7.41, 8.107, 5.242], [7.438, 3.297, 8.256], [5.399, 2.368, 9.636], [5.612, 6.641, 6.489], [4.82, 7.865, 9.235], [2.22, 8.126, 9.89], [5.364, 5.053, 6.45], [9.306, 3.984, 11.0], [2.415, 4.202, 12.677], [6.166, 9.104, 7.314], [8.04, 3.655, 6.779], [1.315, 3.79, 11.596], [0.284, 5.206, 9.359], [8.783, 7.979, 9.059], [9.86, 1.13, 7.763], [10.326, 0.017, 12.495], [4.402, 1.18, 11.817], [0.519, 2.515, 9.546], [2.357, 2.89, 5.256], [7.688, 8.905, 9.834], [5.235, 7.974, 12.748], [6.804, 4.389, 5.968], [0.08, 2.91, 11.041], [1.598, 4.3, 7.265], [2.91, 2.563, 19.465], [5.981, 8.136, 6.006], [6.844, 0.601, 11.055], [1.528, 5.65, 5.055], [5.362, 1.036, 10.532], [9.491, 1.085, 6.176], [6.019, 3.711, 9.027], [8.904, 10.156, 5.724], [3.611, 9.394, 7.502], [0.962, 7.053, 5.736], [2.456, 3.052, 13.807], [10.203, 8.408, 9.648], [8.532, 6.415, 9.589], [1.186, 0.022, 9.45], [3.954, 4.175, 12.139], [7.502, 9.641, 11.286], [3.666, 7.635, 10.341], [8.875, 8.168, 7.45], [4.966, 9.235, 8.393], [0.256, 5.11, 7.769], [3.668, 6.039, 10.548], [9.605, 5.49, 10.411], [3.306, 9.262, 5.902], [1.013, 9.13, 10.19], [4.934, 10.409, 9.467], [8.444, 2.309, 5.956], [2.62, 6.547, 23.883], [2.678, 0.085, 20.24], [2.616, 1.298, 23.886], [2.128, 3.906, 16.599], [6.118, 8.987, 23.942], [5.475, 2.623, 17.201], [4.365, 1.337, 21.932], [4.341, 0.098, 18.037], [9.619, 5.176, 22.412], [4.369, 2.59, 23.516], [0.87, 7.839, 23.513], [9.66, 4.427, 18.581], [7.867, 7.84, 23.513], [9.55, 9.649, 16.472], [0.824, 6.994, 19.866], [9.671, 0.514, 20.144], [7.868, 1.34, 21.931], [0.869, 2.589, 23.514], [1.067, 1.344, 19.72], [2.619, 8.987, 23.945], [9.562, 8.034, 20.205], [0.87, 4.061, 22.125], [0.864, 1.338, 21.93], [2.619, 3.738, 23.943], [9.617, 6.544, 23.884], [7.866, 6.589, 21.929], [7.909, 8.213, 18.279], [2.655, 9.219, 18.446], [6.117, 6.546, 23.883], [9.619, 3.735, 23.937], [2.682, 7.879, 20.024], [2.621, 10.426, 22.417], [4.361, 9.734, 15.696], [6.118, 1.297, 23.886], [6.118, 5.176, 22.412], [5.296, 3.283, 14.295], [6.352, 9.336, 16.403], [7.857, 6.931, 19.832], [4.424, 1.279, 19.699], [7.868, 9.312, 22.126], [6.118, 10.426, 22.416], [9.619, 8.984, 23.937], [6.119, 3.738, 23.94], [7.692, 1.453, 19.795], [4.366, 6.587, 21.926], [0.867, 5.642, 18.349], [4.362, 5.104, 18.354], [5.902, 2.653, 19.742], [2.956, 0.489, 14.751], [4.368, 4.06, 22.126], [4.368, 7.838, 23.514], [2.547, 9.126, 16.379], [8.155, 7.602, 15.186], [7.869, 2.59, 23.514], [4.06, 1.772, 13.678], [6.263, 4.212, 18.414], [4.368, 9.31, 22.127], [2.598, 5.392, 20.298], [2.458, 4.308, 18.576], [4.415, 6.745, 19.748], [9.62, 10.425, 22.414], [0.872, 9.312, 22.127], [2.619, 5.175, 22.413], [7.868, 4.062, 22.124], [6.083, 0.126, 20.285], [0.786, 8.385, 18.404], [0.305, 1.882, 15.973], [9.558, 5.462, 20.295], [6.086, 7.903, 20.083], [9.619, 1.293, 23.886], [0.868, 6.586, 21.929], [6.788, 4.528, 16.194], [0.698, 3.59, 15.435], [4.395, 8.041, 18.15], [0.284, 6.725, 13.374], [6.466, 2.611, 15.608], [1.203, 0.351, 18.034], [1.902, 5.653, 13.305], [6.216, 5.378, 20.177], [6.6, 8.73, 12.273], [8.14, 3.111, 18.74], [5.438, 0.852, 14.922], [6.185, 9.272, 18.527], [0.058, 10.347, 14.046], [9.624, 5.584, 14.206], [9.728, 4.394, 16.52], [7.998, 9.449, 15.392], [0.552, 3.122, 19.04], [1.047, 0.015, 15.814], [4.027, 8.385, 11.731], [8.286, 5.781, 16.005], [7.94, 5.647, 18.126], [5.996, 4.71, 10.355], [9.484, 9.426, 18.589]]}, "structure_after_r2SCAN": {"cell_angstrom": [10.5, 10.5, 29.0], "elements": "O O O O Si O O Si O O O Si O O Si O O Si O O O O O O O O O O Si O Si O Si O O Si O Si O O O O Si O Si O O Si O O Si Si Si O O Si O O O O O Si Si O Si Si O Si Si Si O O O O O O O O O O Hf Hf Hf Hf Hf O Hf O O Hf Hf O O O O O O O O Hf O O O Hf Hf O Hf O O Hf Hf O Hf O O Hf O O O O O O Hf O O Hf Hf Hf O O Hf Hf Hf O Hf O O O O O O O O O Te O Te Te O O O O O O Sc O O O Te O Sc O Sc O O Sc", "tags": "0100001010110000100011001011011001110111011010101010100011111110001101102121212122212111221212222211221212211112222121111221121121112222111112211111111111111111111111", "positions_angstrom": [[1.927, 1.31, 7.451], [5.07, 8.247, 14.241], [3.949, 4.829, 5.68], [0.362, 1.265, 5.33], [1.901, 1.433, 5.818], [4.692, 8.739, 5.196], [5.676, 6.309, 12.389], [2.369, 4.428, 5.81], [10.469, 1.552, 12.008], [0.579, 6.617, 7.254], [8.295, -0.424, 18.288], [4.991, 5.28, 11.335], [9.398, 4.539, 7.031], [5.057, 4.369, 7.88], [8.849, 8.543, 5.875], [2.846, 0.21, 5.304], [0.999, 9.492, 11.73], [0.757, 1.27, 8.567], [10.086, 7.746, 5.154], [2.122, 8.178, 5.675], [8.998, 9.909, 12.125], [10.283, 6.37, 11.703], [7.41, 8.107, 5.242], [7.438, 3.297, 8.256], [5.424, 2.376, 9.668], [5.612, 6.641, 6.489], [4.887, 7.868, 9.238], [2.342, 8.149, 9.908], [5.364, 5.053, 6.45], [9.426, 3.952, 11.069], [2.63, 4.03, 12.651], [6.166, 9.104, 7.314], [8.04, 3.655, 6.779], [1.484, 3.689, 11.588], [0.323, 5.181, 9.358], [8.875, 7.946, 9.07], [9.86, 1.13, 7.763], [10.474, -0.023, 12.539], [4.526, 1.065, 11.823], [0.539, 2.488, 9.568], [2.357, 2.89, 5.256], [7.848, 8.928, 9.852], [5.418, 7.9, 12.729], [6.804, 4.389, 5.968], [0.188, 2.87, 11.091], [1.598, 4.3, 7.265], [3.439, 1.901, 19.339], [5.981, 8.136, 6.006], [6.961, 0.601, 11.004], [1.528, 5.65, 5.055], [5.46, 1.013, 10.519], [9.491, 1.085, 6.176], [6.033, 3.703, 9.016], [8.904, 10.156, 5.724], [3.611, 9.394, 7.502], [0.962, 7.053, 5.736], [2.738, 2.812, 13.702], [10.336, 8.295, 9.609], [8.61, 6.397, 9.645], [1.174, -0.012, 9.407], [4.146, 4.112, 12.083], [7.64, 9.658, 11.299], [3.766, 7.621, 10.375], [8.875, 8.168, 7.45], [4.966, 9.235, 8.393], [0.256, 5.11, 7.769], [3.768, 6.025, 10.562], [9.692, 5.463, 10.466], [3.306, 9.262, 5.902], [1.089, 9.1, 10.17], [4.986, 10.422, 9.44], [8.444, 2.309, 5.956], [3.151, 5.895, 23.855], [3.19, -0.556, 20.2], [3.147, 0.646, 23.858], [2.554, 3.393, 16.526], [6.648, 8.335, 23.914], [6.105, 2.091, 17.052], [4.896, 0.686, 21.904], [4.852, -0.469, 17.977], [10.149, 4.524, 22.384], [4.899, 1.939, 23.488], [1.4, 7.188, 23.485], [10.173, 3.794, 18.576], [8.398, 7.188, 23.485], [10.053, 9.078, 16.412], [1.34, 6.356, 19.843], [10.185, -0.132, 20.13], [8.398, 0.688, 21.903], [1.399, 1.938, 23.486], [1.573, 0.732, 19.718], [3.149, 8.336, 23.917], [10.07, 7.427, 20.139], [1.4, 3.409, 22.097], [1.395, 0.687, 21.902], [3.149, 3.087, 23.915], [10.147, 5.892, 23.856], [8.396, 5.938, 21.901], [8.434, 7.514, 18.134], [3.138, 8.597, 18.412], [6.647, 5.895, 23.855], [10.149, 3.084, 23.909], [3.184, 7.244, 20.002], [3.151, 9.774, 22.389], [4.789, 9.523, 15.761], [6.648, 0.646, 23.858], [6.648, 4.524, 22.384], [5.546, 3.036, 14.297], [6.81, 8.904, 16.344], [8.374, 6.304, 19.81], [4.938, 0.635, 19.706], [8.398, 8.661, 22.098], [6.649, 9.775, 22.388], [10.149, 8.332, 23.909], [6.649, 3.086, 23.912], [8.22, 0.79, 19.757], [4.896, 5.936, 21.898], [1.391, 5.007, 18.354], [4.885, 4.485, 18.324], [6.409, 1.994, 19.656], [3.294, 0.294, 14.925], [4.898, 3.409, 22.098], [4.898, 7.186, 23.486], [3.018, 8.734, 16.352], [8.612, 7.229, 15.029], [8.399, 1.939, 23.486], [4.315, 1.526, 13.726], [6.791, 3.587, 18.395], [4.899, 8.659, 22.099], [3.139, 4.735, 20.265], [2.981, 3.682, 18.521], [4.92, 6.109, 19.724], [10.15, 9.774, 22.386], [1.402, 8.66, 22.099], [3.149, 4.524, 22.385], [8.398, 3.411, 22.096], [6.604, -0.53, 20.238], [1.314, 7.708, 18.328], [0.677, 1.465, 16.219], [10.081, 4.841, 20.273], [6.618, 7.27, 20.025], [10.149, 0.642, 23.858], [1.398, 5.935, 21.901], [7.259, 4.144, 16.122], [1.046, 3.092, 15.46], [4.886, 7.443, 18.153], [0.444, 6.429, 13.481], [6.903, 2.317, 15.377], [1.599, -0.289, 18.054], [2.111, 5.453, 13.335], [6.718, 4.732, 20.176], [6.736, 8.724, 12.254], [8.675, 2.461, 18.738], [5.842, 0.555, 14.779], [6.703, 8.624, 18.46], [0.32, 10.271, 14.069], [9.931, 5.119, 14.24], [10.172, 4.008, 16.537], [8.463, 9.052, 15.368], [1.074, 2.519, 19.084], [1.444, -0.38, 15.85], [4.171, 8.338, 11.768], [8.711, 5.453, 16.113], [8.415, 4.988, 18.181], [6.109, 4.726, 10.294], [10.031, 8.793, 18.529]]}, "run_times": ["melt and quench of 2 cells with the learned potential PET-MAD, 64 runs (166 atoms): 2,055 to 4,814 s each on 4 vCPUs (AMD EPYC, Intel Xeon).", "r²SCAN relaxation, 128 runs (166 atoms): 116 to 928 s each on 16 vCPUs (AMD EPYC, Intel Xeon).", "HSE06 single point, 4 runs (166 atoms): 445 to 542 s each on 16 vCPUs (AMD EPYC)."]}